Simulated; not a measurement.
{"formula": "Ba4Pt5P5", "space_group": "Cmcm", "property": "electric field gradients and quadrupole couplings", "method": {"name": "r²SCAN", "program": "dft", "known_error": "In our tests on 74 crystals, 83 quadrupole couplings of various elements lay typically 10% from the measured ones, and within 25% four times in five, though small ones can be far off."}, "notes": ["The gradients are for atoms at rest. Vzz is the tensor's principal value of largest size. A coupling is the size of eQVzz/h, for the isotope's tabulated quadrupole moment Q (Stone, IAEA, INDC(NDS)-0833, 2021). A site's number counts its element's sites in the structure's order.", "Spin–orbit coupling is left out, which can move the gradients at and beside Pt. In our tests it moved some heavy elements' by next to nothing, and Bi's in Bi₂Se₃ by over half."], "values": {"sites": {"Ba1": {"Vzz_1e21_V_per_m2": -10.0, "asymmetry": 0.2, "Vzz_axis": "along c", "isotope": "137Ba", "quadrupole_coupling_size_MHz": 57.2, "highest_NQR_line_MHz": 28.8}, "Ba2": {"Vzz_1e21_V_per_m2": 6.5, "asymmetry": 0.53, "Vzz_axis": "along a", "isotope": "137Ba", "quadrupole_coupling_size_MHz": 37.1, "highest_NQR_line_MHz": 19.4}, "Pt1": {"Vzz_1e21_V_per_m2": null}, "Pt2": {"Vzz_1e21_V_per_m2": null}, "Pt3": {"Vzz_1e21_V_per_m2": null}, "Pt4": {"Vzz_1e21_V_per_m2": null}, "Pt5": {"Vzz_1e21_V_per_m2": null}, "P1": {"Vzz_1e21_V_per_m2": -2.88, "asymmetry": 0.69}, "P2": {"Vzz_1e21_V_per_m2": 8.25, "asymmetry": 0.78}, "P3": {"Vzz_1e21_V_per_m2": 8.63, "asymmetry": 0.72}, "P4": {"Vzz_1e21_V_per_m2": -6.63, "asymmetry": 0.09}, "P5": {"Vzz_1e21_V_per_m2": -2.76, "asymmetry": 0.48}}}, "structure": {"cell": {"a": 4.193, "b": 31.746, "c": 9.313}, "sites": [["Ba", "8f", 0, 0.1931, 0.0043], ["Ba", "8f", 0, 0.4214, -0.0016], ["Pt", "4a", 0, 0, 0], ["Pt", "4c", 0, 0.1173, 0.25], ["Pt", "4c", 0, 0.4995, 0.25], ["Pt", "4c", 0, 0.734, 0.25], ["Pt", "4c", 0, 0.8812, 0.25], ["P", "4c", 0, 0.0417, 0.25], ["P", "4c", 0, 0.2701, 0.25], ["P", "4c", 0, 0.3451, 0.25], ["P", "4c", 0, 0.6563, 0.25], ["P", "4c", 0, 0.957, 0.25]], "relaxed_in": "r²SCAN", "starting_structure": "a guess, made by putting other elements into a known structure and scaling its cell"}, "ground_state": {"method": "r²SCAN", "program": "dft", "energy_above_hull_meV_per_atom": 123, "magnetic_order": "none"}, "notes_on_the_results": {"notes": ["In 10²¹ V/m², Vzz comes out as +13.2 (asymmetry 0.50) at Pt1, +38.6 (asymmetry 0.13) at Pt2, −7.4 (asymmetry 0.47) at Pt3, +33.8 (asymmetry 0.01) at Pt4 and +39.7 (asymmetry 0.07) at Pt5. That isn't given as a value, since it's what is left of large parts that cancel, on which our codes have disagreed.", "At P1, P2, P3, P4 and P5, a coarser mesh of k-points may change the gradient by up to a quarter, or by 0.04 × 10²¹ V/m² where it is small."]}, "run_times": {"this_property": ["r²SCAN single point with electric field gradients, 2 runs (28 atoms): 42 s (120 k-points) and 61 s (240 k-points) on 16 vCPUs (Intel Xeon)."]}}